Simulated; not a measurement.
{"formula": "La2In8Ga", "space_group": "P4/mmm", "property": "relaxed structure and formation energy", "method": {"name": "r²SCAN", "program": "dft", "known_error": "On alloys and other crystals with few anions or none in our tests, it missed measured formation enthalpies by 0.05 eV per atom and volumes by 1.5% on average. Its competing phases and elements may have used any of our builds. Put on one zero, their energies agreed within 0.13 meV per atom in nine of ten, but about one magnetic run in fifty ended in another state."}, "notes": ["A learned potential took the relaxation's first steps, and DFT finished it. No distortion of lower symmetry was looked for, except any that an order of spins or orbitals brings, so the crystal may be unstable against one.", "The hull is built from a list of measured and predicted phases of these elements, in the same method. Most of those were relaxed by a learned potential and then loosely by DFT, which in a few left the potential's cell as it was.", "The states at the Fermi level are averaged over about 0.1 eV.", "A label such as In1 counts that element's sites, in the structure's order.", "The formation energy is relative to double hcp La, tetragonal In and α-Ga.", "Our list of phases has no other structure of this formula, so none was compared."], "values": {"formation_energy_eV_per_atom": -0.407, "energy_above_hull_meV_per_atom": 45, "cohesive_energy_eV_per_atom": 3.12, "band_gap_eV": 0.0, "states_at_fermi_level_per_eV_per_atom": 0.4, "unenhanced_sommerfeld_coefficient_mJ_per_K2_per_mol_of_atoms": 0.93, "density_g_per_cm3": 7.17, "volume_Å3_per_atom": 26.66, "magnetic_order": "none", "dimensions_of_bonding": 3, "is_polar": false, "nearest_neighbours_Å": {"In–Ga": 2.89, "In–In": 3.13, "La–In": 3.33}, "neighbours": {"La": "12 In (4 at 3.33, 4 at 3.39 and 4 at 3.44 Å)", "In1": "8 In (4 at 3.35 and 4 at 3.44 Å) and 4 La at 3.39 Å [cuboctahedron]", "In2": "8 In (4 at 3.35 and 4 at 3.37 Å) and 4 La at 3.44 Å [cuboctahedron]", "In3": "2 Ga at 2.89 Å, 7 In (1 at 3.13, 2 at 3.37 and 4 at 3.44 Å) and 2 La at 3.33 Å", "Ga": "8 In at 2.89 Å [cube]"}, "shortest_distances_of_other_pairs_Å": {"La–Ga": 3.85}, "lowest_mixture_of_other_formulas": [{"formula": "LaIn6", "space_group": "P4/nbm", "share_of_atoms": 0.636, "formation_energy_eV_per_atom": -0.353, "structure_is_by_analogy": true}, {"formula": "LaIn3", "space_group": "P6_3/mmc", "share_of_atoms": 0.242, "formation_energy_eV_per_atom": -0.598, "structure_is_by_analogy": true}, {"formula": "LaGa3", "space_group": "C2/m", "share_of_atoms": 0.121, "formation_energy_eV_per_atom": -0.682, "structure_is_by_analogy": true}], "energy_above_that_mixture_meV_per_atom": 45}, "structure": {"cell": {"a": 4.861, "c": 12.408}, "sites": [["La", "2g", 0, 0, 0.31], ["In", "2e", 0, 0.5, 0.5], ["In", "2h", 0.5, 0.5, 0.3148], ["In", "4i", 0, 0.5, 0.1263], ["Ga", "1a", 0, 0, 0]], "relaxed_in": "r²SCAN", "before_relaxation": {"source": "a calculated one from the Alexandria database", "space_group": "P4/mmm", "cell": {"a": 4.877, "c": 12.581}, "sites": [["La", "2g", 0, 0, 0.3115], ["In", "2e", 0, 0.5, 0.5], ["In", "2h", 0.5, 0.5, 0.315], ["In", "4i", 0, 0.5, 0.1278], ["Ga", "1a", 0, 0, 0]]}}, "notes_on_the_results": {"notes": ["No lower state came from starting with parallel or opposed spins."]}, "run_times": {"relaxation_and_ground_state": ["The learned potential PET-MAD, first guess at the structure, which DFT may not use (11 atoms): 15 s on 4 vCPUs (AMD EPYC).", "r²SCAN single point, 9 runs (11 atoms): from 8 s (100 k-points, light settings) to 35 s (100 k-points, spin-polarised, light settings) on 4 vCPUs (AMD EPYC), summing to 2.6 min.", "r²SCAN single point, 4 runs (22 atoms, spin-polarised, light settings): from 10 s (75 k-points) to 14 s (64 k-points) on 16 vCPUs (AMD EPYC), summing to 48 s.", "r²SCAN relaxation, 2 runs (11 atoms, 5 steps): 12 s (128 k-points) and 14 s (294 k-points) on 16 vCPUs (AMD EPYC).", "r²SCAN single point with band energies (11 atoms, 144 k-points, bands at 102 k-points): 12 s on 16 vCPUs (AMD EPYC).", "Together these used 34 vCPU-minutes."]}}